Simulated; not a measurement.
{"formula": "La4PtAsTe2", "space_group": "P2/m", "property": "orbital make-up of the electronic states", "method": {"name": "r²SCAN+rVV10, with Löwdin's projections of the states", "program": "our DFT code", "known_error": "In our tests on 61 crystals, our DFT code and VASP agreed within 0.05 eV on a centre and 1 point on a share nine times in ten, but another choice of orbitals often changes a share by 10 to 60% of itself, and typically moves a centre by 0.1 eV, or by 0.3 for an early metal's d and 0.7 for a metal's p."}, "notes": ["Our DFT code projects the states on free atoms' orbitals, made orthogonal by Löwdin's method, and our own script averages over energy, so counts and shares are approximate.", "A shell's centre is the mean energy of the middle 80% of its filled states, over all its element's atoms, and its marks are the means around their 10% and 90% points. Its count includes its share of the bonds, so a formally empty shell has one too.", "Energies are from the Fermi level, and states are counted down to −12 eV, or −17 for La 5d, As 4s, As 4p, Te 5s and Te 5p. A shell may have gaps between its marks, so its centre is a mean and needn't be a level. Weight in a distant band can pull a mark far out, and the centre too.", "Densities of states are of both spins, and are converged to about 5%, except beside narrow peaks and in dips. Those at the Fermi level are averaged over about 0.1 eV, so beside a steep edge they take in its tail.", "The rest of the states lies in shells that aren't named, such as most elements' outer s, or in no orbital, as between the atoms. Most metals' empty p shells aren't projected on, so their neighbours' counts and shares take in part of that weight.", "The d shell of La is wide enough to take in part of the neighbours' states, so its weight in the filled states and at the Fermi level can be too high.", "The f shell of La is empty in the free atom, so its count is mixed in from other states, and its weight in the filled states and at the Fermi level depends much on the projection.", "These states are calculated without spin–orbit coupling, which would split Pt 5d and Te 5p."], "structure": {"cell": {"a": 7.757, "b": 4.333, "c": 7.89, "beta": 109.3}, "sites": [["La", "2m", 0.2616, 0, 0.7719], ["La", "2n", 0.2277, 0.5, 0.2134], ["Pt", "1a", 0, 0, 0], ["As", "1e", 0.5, 0.5, 0], ["Te", "1f", 0, 0.5, 0.5], ["Te", "1g", 0.5, 0, 0.5]], "relaxed_in": "r²SCAN+rVV10", "starting_structure": "a calculated one from the Alexandria database"}, "values": {"filled_shells": {"La 5d": {"electrons_per_atom": 2.1, "centre_eV": null, "lower_mark_eV": null, "upper_mark_eV": -0.1}, "La 4f": {"electrons_per_atom": 0.2, "centre_eV": -2.4, "lower_mark_eV": -4.3, "upper_mark_eV": -0.2}, "Pt 5d": {"electrons_per_atom": 8.9, "centre_eV": -3.54, "lower_mark_eV": -4.0, "upper_mark_eV": -3.0}, "As 4s": {"electrons_per_atom": 1.5, "centre_eV": -10.38, "lower_mark_eV": -10.4, "upper_mark_eV": -10.3}, "As 4p": {"electrons_per_atom": 3.8, "centre_eV": -2.38, "lower_mark_eV": -3.4, "upper_mark_eV": -2.0}, "Te 5s": {"electrons_per_atom": 1.6, "centre_eV": -11.7, "lower_mark_eV": -11.9, "upper_mark_eV": -11.5}, "Te 5p": {"electrons_per_atom": 4.4, "centre_eV": -3.39, "lower_mark_eV": -4.3, "upper_mark_eV": -2.3}}, "states_at_the_fermi_level_per_eV_per_atom": 0.75, "mean_states_per_eV_per_atom_in_ranges_from_the_fermi_level": {"−1.5 to 0 eV": 0.25, "−0.3 to 0 eV": 0.98, "0 to 0.3 eV": 0.6, "0 to 1.5 eV": 0.72}, "shares_at_the_fermi_level_percent": {"La 5d": 73, "La 4f": 6, "Te 5p": 3, "Pt 5d": 2, "As 4p": 2, "the rest": 14}, "states_at_the_fermi_level_per_eV_per_atom_of_its_element": {"La 5d": 1.09, "La 4f": 0.091, "Pt 5d": 0.14, "As 4s": 0.003, "As 4p": 0.092, "Te 5s": 0.012, "Te 5p": 0.084}}, "ground_state": {"method": "r²SCAN+rVV10", "program": "our DFT code", "energy_above_hull_meV_per_atom": 54, "magnetic_order": "none"}, "notes_on_the_results": {"notes": ["Part of La 5d lies far down, among the s bands, which pull its lower mark down to −6.7 eV, and can pull its centre too, which comes out at −2.61 eV, so neither is given as a value.", "Within 1.5 eV of the Fermi level the density of states, per eV and atom and averaged over about 0.1 eV, is highest (1.41) at the upper end of that range. Unaveraged, it is under 0.002, as in a gap or a very light band, from about −1.52 to −0.72 eV."]}, "run_times": {"this_property": ["Our DFT code, r²SCAN+rVV10 single point with density of states (8 atoms, 200 k-points, 1,215-point k-mesh for the density of states): 44 s on 16 vCPUs (AMD EPYC)."]}}